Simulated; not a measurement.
{"formula": "K2AgEuCl6", "space_group": "R-3m", "property": "electric field gradients and quadrupole couplings", "method": {"name": "r²SCAN+rVV10", "program": "dft", "known_error": "In our tests on 74 crystals, none a known magnet or with a U, 83 quadrupole couplings lay typically 10% from the measured ones, but small ones can be far off, and in four salts with nearly degenerate d orbitals Fe's Mössbauer splittings were mostly 1.6 to 3 times too large."}, "notes": ["The gradients are for atoms at rest. Vzz is the tensor's principal value of largest size. A coupling is the size of eQVzz/h, for the isotope's tabulated quadrupole moment Q (Stone, IAEA, INDC(NDS)-0833, 2021).", "Spin–orbit coupling is left out, which can move the gradients at and beside Eu. In our tests it moved some heavy elements' by next to nothing, and Bi's in Bi₂Se₃ by over half.", "The gradients are those of the magnetic state, whose order, uneven filling of the orbitals or slight distortion can give a site a gradient or an asymmetry that the structure's symmetry forbids. Where it makes a site's atoms differ, the largest is given. An NQR line leaves out the hyperfine field of that order, which would split it.", "The remaining notes are on the crystal's structure and ground state.", "r²SCAN can make the volume of a compound of divalent Eu 5% too small. It also binds trivalent Eu too weakly, by about 0.6 eV for each Eu atom beyond its usual error, in our test against measurement."], "caution": "Some of these results are doubtful; see the notes after them.", "structure": {"cell": {"a": 7.525, "c": 18.257}, "sites": [["K", "6c", 0, 0, 0.2313], ["Ag", "3a", 0, 0, 0], ["Eu", "3b", 0, 0, 0.5], ["Cl", "18h", 0.1618, 0.8382, 0.0859]], "relaxed_in": "r²SCAN+rVV10", "starting_structure": "a calculated one from the Materials Project"}, "values": {"sites": {"K": {"Vzz_1e21_V_per_m2": -0.23, "asymmetry": 0.0, "isotope": "39K", "quadrupole_coupling_size_MHz": 0.34, "highest_NQR_line_MHz": 0.17}, "Ag": {"Vzz_1e21_V_per_m2": -0.68, "asymmetry": 0.0}, "Eu": {"Vzz_1e21_V_per_m2": null}, "Cl": {"Vzz_1e21_V_per_m2": 5.95, "asymmetry": 0.06, "Vzz_axis": "along its bonds to Ag and Eu", "isotope": "35Cl", "quadrupole_coupling_size_MHz": 11.8, "highest_NQR_line_MHz": 5.88}}}, "ground_state": {"method": "r²SCAN+rVV10", "program": "dft", "energy_above_hull_meV_per_atom": 83, "magnetic_order": "ferromagnetic", "kind_of_order_is_decided_in_this_method": false}, "notes_on_the_results": {"notes": ["In 10²¹ V/m², Vzz comes out as +2.81 (asymmetry 0.00) at Eu. That isn't given as a value, since the f shell isn't half full, and this calculation can't be relied on for which of its orbitals are filled.", "Among the atoms of Cl, Vzz lies along 3 different directions.", "By Löwdin's projections, Cl's p orbital along the axis of Vzz holds 1.78 electrons, and the two across it 1.90 each on average. These counts move charge from anions to cations, so they compare only between sites with like neighbours, and to about 0.03 electron. In our tests an imbalance of under 0.2 electron followed the gradient poorly.", "At K and Ag, a coarser mesh of k-points may change the gradient by up to a quarter, or by 0.04 × 10²¹ V/m² where it is small.", "The remaining notes are on the crystal's structure and ground state.", "The crystal's relaxation began in space group Fm-3m with 10 atoms in the primitive cell, and didn't keep that symmetry.", "Its Eu has a moment of about 6 μB, which marks it as trivalent, or nearly so. The real trivalent ion has no moment in its ground state, since its orbital moment, which is left out here, cancels its spin. r²SCAN+rVV10 also puts its one empty majority-spin 4f level at or just above the Fermi level, which closes any real gap or makes it far too narrow.", "The magnetic order is undecided, since the lowest states are too close to rank with confidence.", "r²SCAN puts europium's filled 4f states too high, which often closes a gap, and then makes its magnetic order unreliable. In that functional the crystal's electrons nearly fill whole bands, so the real one may well be a semiconductor.", "r²SCAN+rVV10 can choose the wrong magnetic order in a metal."]}, "run_times": {"this_property": ["r²SCAN+rVV10 single point with electric field gradients, 2 runs (10 atoms, spin-polarised): 58 s (9×9×9 k-mesh) and 73 s (11×11×11 k-mesh) on 16 vCPUs (Intel Xeon).", "r²SCAN+rVV10 single point (10 atoms, 7×7×7 k-mesh, spin-polarised): 37 s on 16 vCPUs (Intel Xeon).", "Together these used 45 vCPU-minutes."]}}